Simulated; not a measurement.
{"title": "Selective deposition: H₂ [hydrogen] on what MoCp₂H₂ [bis(cyclopentadienyl)dihydridomolybdenum] leaves on methylated amorphous SiO₂ (a model of SiOCH), with 2.8 Si–CH₃ and 1.4 OH per nm²", "notation": "A star marks what is bound to the surface. Cp is cyclopentadienyl. Where an atom is called the face's, it may be the fragment's.", "series": [{"series": "Selective deposition: H₂ [hydrogen] on what MoCp₂H₂ [bis(cyclopentadienyl)dihydridomolybdenum] leaves on each surface", "what_changes": "the surface"}, {"series": "Selective deposition: H₂ [hydrogen] on what each precursor leaves on methylated amorphous SiO₂ (a model of SiOCH), with 2.8 Si–CH₃ and 1.4 OH per nm²", "what_changes": "the precursor"}, {"series": "Selective deposition: each co-reactant on what MoCp₂H₂ [bis(cyclopentadienyl)dihydridomolybdenum] leaves on methylated amorphous SiO₂ (a model of SiOCH), with 2.8 Si–CH₃ and 1.4 OH per nm²", "what_changes": "the co-reactant"}], "method": {"slab": "The slab was cut from a glass that the learned potential PET-MAD-S 1.6 quenched from the melt, and that r²SCAN+rVV10 relaxed to zero stress. Its lower part is held, and the cut bonds there are capped with H or OH. That potential chose which silanols to condense, and CH₃ then took the place of four of the six OH that were left. One OH lies in the open, and the other is sheltered, on a Si that also bears a CH₃. r²SCAN+rVV10 relaxed that, and found none of a learned potential's annealed forms lower. It carries the product of the fastest first reaction that was found, O–H* + MoCp₂H₂ → O–MoH₂(C₅H₅)* + CpH. For this record DFT relaxed all but the 34 held atoms of the slab's 121 (MoSi₂₉C₉H₂₆O₅₆), in a periodic cell of 12.05 by 12.04 Å at 91° (1.45 nm²) that is 27.5 Å high.", "dft": "Plane-wave PAW DFT, with a cutoff of 540 eV (around which the plane waves fade out), the Γ point alone, Gaussian smearing of 0.01 eV and a dipole correction. Each gas is one molecule in a box, at the same cutoff. Structures were converged on r²SCAN+rVV10's own forces, to 0.03 eV/Å unless a doubt says otherwise, by our optimiser, in which a learned potential only chooses the next point. Each energy is then a single point with a search for lower electronic states, magnetic ones included. The values in HSE06-D3(BJ), optB88-vdW, rev-vdW-DF2 and ωB97M-V are such single points on r²SCAN+rVV10's structures, and not those methods' own minima or saddles.", "search_for_poses": "The bound state is the lowest unreacted one that the searches for reactions met, so only places near the reacting sites were tried.", "search_for_reactions": "The sorts of reaction were chosen by rule, from the molecule's groups and the face's sites. Each was searched with the potential PET-MAD (PET-MAD-S 1.6, learned from r²SCAN without spin), with D3(BJ) added, from many docked starts at a few sites of each kind, by climbing from half-made bonds and by driving them. A second search with a learned potential proposed further paths. DFT followed the likeliest paths of the likeliest sorts, going by their tops and by how firmly their products are held. A product is its own path's, where one was joined, and a lower one may lie at another site. A saddle has a negative curvature in DFT, and was followed down on both sides unless its outcome says otherwise. No barrier was searched for between the gas, the bound state and a path's own start. A lower path, or another reaction altogether, may exist.", "warnings": "The optimiser's points go through the program's interface for dynamics, which can warn of a trajectory's energy whenever the search jumps to an unrelated structure. A real change of electronic state at a given structure shows against its single point, and is then listed as a doubt.", "states": "All of these are r²SCAN+rVV10's, unless a key names another method. An atom's number is its place in the cell, and a bonded neighbour is any atom within about 1.3 times the sum of the covalent radii, which at a saddle can be a mere contact. Energies count from the surface before the step, with any arriving gas far away. An imaginary wavenumber is from DFT's curvature along a direction that the optimiser's model gave, so its size is a lower limit. Atoms' moments are Hirshfeld's. A slab's gap and edges are those of the whole thin slab at its k-points, surface states and underside included, so they aren't the material's own. Where a molecule has no bound empty level, its LUMO is a state of its box. The dipole is the whole cell's, and is positive where its positive end is on top. Lists of vibrations hold the other atoms still, and so can give a smaller imaginary one. Positions are those of the molecule and the atoms that hold it, with the vacuum along +z."}, "known_errors": ["This method's transition states missed our check against measurements: r²SCAN+rVV10 put 18 of 19, mostly of small molecules on silicon and metals, lower against the gas than experiments do, and was off by 0.38 eV on average (76% of their mean size, or 3.7 decades in a rate at 250 °C), and rev-vdW-DF2 by 0.30 eV (59%). A second check judged r²SCAN+rVV10's mean errors by pass marks that we fixed beforehand. Its measurements are mostly of small molecules, and its desorptions mostly of weakly bound ones, near 200 K. The 55 free-energy barriers to desorption from metals were 22% off, mostly too high, which passes, but is no better than guessing one value for all (rev-vdW-DF2 was 30% off, mostly too low, and misses). Without Au and Ag r²SCAN+rVV10's error is 32%, which would miss. The 31 on bare oxides and graphite were 18% off, which passes (rev-vdW-DF2 was 29% off, and misses). The 20 prefactors of desorption were 1.5 decades off, mostly too high, which only just passes, but is no better than guessing one value for all. The 16 free-energy barriers to a first reaction on metals were 26% off, mostly too low, which misses (rev-vdW-DF2 was 26% off, mostly too low, and misses). The 14 free-energy barriers to a layer's decomposition on metals were 51% off, mostly too high, which misses, and is no better than guessing one value for all (rev-vdW-DF2 was 50% off, and misses). The worst was four times too high, in a perfect layer that left its fragments no free site, and 3 more layers gave no value. The 10 chances that a precursor reacts at a collision were 4.2 decades off, too high in 8, which misses, and is no better than guessing one value for all (rev-vdW-DF2 was 4.0 decades off, too high in 8, and misses). About half of those references are our estimates from the dose that saturates a face, whereas the calculation is for its best site. The 12 chances that H₂ or CH₄ reacts at a collision with a metal were 1.6 decades off, too high in 12, which passes (rev-vdW-DF2 was 1.0 decades off, too high in 10, and passes). The 43 full layers' densities were 27% off, which misses. On metals the outcome was right for 42 of 43 molecules that react on heating, and 18 of 27 that leave whole, which misses. Another 5 of its slowest cases hadn't ended. No rate was checked for a precursor of Mo, Ru or Hf, on a native oxide, or for any precursor on a layer.", "In r²SCAN+rVV10, 39 bound states moved by 0.02 eV on average (1% of the binding), and by 0.2 eV at most. The tops of 34 fastest reactions moved by 0.11 eV (11% of the barrier): four were lower by 0.1 to 0.5 eV, and three were higher, the worst by 0.8 and 1.2 eV. Once a slower reaction's top fell by 0.5 eV, which made it the fastest. Both searches share their potentials and their rules for sites, so they can miss the same path.", "Outside the rates, energies are electronic ones, extrapolated to no smearing, with no zero-point, thermal or entropy terms and no spin–orbit coupling. They hold for this slab and coverage, and the slab's size wasn't varied for this case.", "The face is one ideal slab, without steps, defects or impurities other than any that its description names, and it carries one such molecule in each cell.", "These are calculated steps on ideal slabs, and no forecast of whether or where a film grows, even where the methods agree. A rule that we built on such steps called 22 of 50 published cases of selective deposition rightly (44%), where always saying “no selectivity” gets 25.", "The SiOCH slab may not be in its lowest form. "], "doubts": ["This is one patch of 1.5 nm² of one glass, whose sites differ from each other and from other patches'. It has strained small rings, and hollows about 5 Å deep. Its methyls are all on top, where a real low-k film also has them inside, and often pores."], "binding": {"value": {"quantity": "adsorption energy, which is negative where it binds. With its sign turned it's the barrier to desorption, if none lies in the way of adsorption", "eV": {"r²SCAN+rVV10": -0.3, "HSE06-D3(BJ)": -0.27, "optB88-vdW": -0.24, "rev-vdW-DF2": -0.23, "ωB97M-V": -0.24}, "agreement": "The slab's 5 methods with dispersion agree on the sign, and span 0.07 eV, or 23% of r²SCAN+rVV10's value."}, "held_by": "2 bonds between its H and the face's Mo", "shortest_distances_Å": {"its H to the face's Mo": 1.94}, "its_most_stretched_bond": "H–H, by 10%", "states": {"the surface alone": {"bonded_neighbours_Å": {"Mo109": "H120 1.67, H121 1.67, O106 1.88, C110 2.17, C114 2.22, C111 2.23, C113 2.36, C112 2.36"}, "bader_charges_e": {"Mo109": 1.5}, "gap_eV": {"r²SCAN+rVV10": 2.35, "HSE06-D3(BJ)": 3.49}, "band_edges_from_the_vacuum_eV": {"r²SCAN+rVV10": {"highest_filled": -4.28, "lowest_empty": -1.93}, "HSE06-D3(BJ)": {"highest_filled": -4.91, "lowest_empty": -1.43}}, "dipole_e_Å": 0.17}, "the free molecule": {"bonded_neighbours_Å": {"H122": "H123 0.74", "H123": "H122 0.74"}, "bader_charges_e": {"H122": 0.0, "H123": 0.0}, "homo_lumo_gap_eV": {"r²SCAN+rVV10": 10.91, "HSE06-D3(BJ)": 11.49}}, "the bound molecule": {"bonded_neighbours_Å": {"Mo109": "H121 1.67, H120 1.69, H122 1.94, H123 1.97, O106 1.93, C110 2.22, C114 2.23, C111 2.29, C113 2.34, C112 2.37", "H122": "H123 0.82, Mo109 1.94", "H123": "H122 0.82, Mo109 1.97"}, "bader_charges_e": {"Mo109": 1.54, "H122": -0.02, "H123": -0.05, "sum over the atoms from the gas": -0.07}, "gap_eV": {"r²SCAN+rVV10": 2.64, "HSE06-D3(BJ)": 3.73}, "dipole_e_Å": 0.22}}, "vibrations": {"method": "r²SCAN+rVV10, harmonic, with imaginary wavenumbers written as negative", "moving_atoms": "H2", "zero_point_energy_less_the_reactants_eV": 0.17, "wavenumbers_per_cm": [3258, 1395, 829, 708, 606, 395]}, "positions_Å": "Mo109 12.99 1.27 16.40; H122 12.25 0.84 18.15; H123 11.98 1.60 18.05"}, "reactions": [{"sort": "transfer of its hydrogen to the fragment's C₅H₅", "equation": "MoH₂(C₅H₅)* + H₂ → MoH₃* + CpH", "outcome": "DFT joined no sound path from the reactants to the product. A proposed top converged to a saddle, which wasn't followed down.", "doubts": ["Some of these results are doubtful; see the notes after them."], "values": [{"quantity": "barrier, from the bound molecule to the highest saddle", "eV": {"r²SCAN+rVV10": 0.83, "HSE06-D3(BJ)": 0.87, "optB88-vdW": 0.84, "rev-vdW-DF2": 0.78, "ωB97M-V": 1.03}, "agreement": "The slab's 5 methods with dispersion span 0.25 eV, or 30% of r²SCAN+rVV10's value."}, {"quantity": "energy of the highest saddle, from the reactants apart", "eV": {"r²SCAN+rVV10": 0.53, "HSE06-D3(BJ)": 0.6, "optB88-vdW": 0.6, "rev-vdW-DF2": 0.54, "ωB97M-V": 0.79}, "agreement": "The slab's 5 methods with dispersion agree on the sign, and span 0.26 eV, or 49% of r²SCAN+rVV10's value."}, {"quantity": "reaction energy with the by-product in the gas, from the reactants apart", "eV": {"r²SCAN+rVV10": 2.92, "HSE06-D3(BJ)": 2.86, "optB88-vdW": 3.23, "rev-vdW-DF2": 3.21, "ωB97M-V": 3.06}, "agreement": "The slab's 5 methods with dispersion agree on the sign, and span 0.37 eV, or 13% of r²SCAN+rVV10's value."}], "states": [{"state": "the saddle", "lengths_Å": {"H123–C110": 1.51, "Mo109–H122": 1.67, "H122–H123": 1.93, "Mo109–C110": 2.25, "Mo109–C111": 2.31, "Mo109–C112": 2.35, "Mo109–C113": 2.27, "Mo109–C114": 2.19}, "imaginary_wavenumber_per_cm": 696, "bonded_neighbours_Å": {"Mo109": "H121 1.66, H122 1.67, H120 1.72, H123 1.80, O106 1.96, C114 2.19, C110 2.25, C113 2.27, C111 2.31, C112 2.35", "C110": "H115 1.08, C114 1.46, C111 1.46, Mo109 2.25", "C111": "H116 1.08, C112 1.41, C110 1.46, Mo109 2.31", "C112": "H117 1.08, C113 1.41, C111 1.41, Mo109 2.35", "C113": "H118 1.08, C112 1.41, C114 1.43, Mo109 2.27", "C114": "H119 1.08, C113 1.43, C110 1.46, Mo109 2.19", "H122": "Mo109 1.67", "H123": "Mo109 1.80"}, "bader_charges_e": {"Mo109": 1.65, "C110": -0.06, "C111": -0.11, "C112": -0.08, "C113": -0.12, "C114": -0.19, "H122": -0.22, "H123": -0.12}, "gap_eV": {"r²SCAN+rVV10": 2.63, "HSE06-D3(BJ)": 3.63}, "dipole_e_Å": 0.17}, {"state": "the surface after the step", "is": "a minimum", "lengths_Å": {"Mo109–H122": 1.65}, "bonded_neighbours_Å": {"Mo109": "H122 1.65, H120 1.67, H121 1.68, O106 1.94, C90 2.65", "H122": "Mo109 1.65"}, "bader_charges_e": {"Mo109": 1.42, "H122": -0.2}, "moments_muB": {"cell": 2.0, "Mo109": 1.73}, "gap_eV": {"r²SCAN+rVV10": 2.37, "HSE06-D3(BJ)": 3.52}, "band_edges_from_the_vacuum_eV": {"r²SCAN+rVV10": {"highest_filled": -4.91, "lowest_empty": -2.53}, "HSE06-D3(BJ)": {"highest_filled": -5.59, "lowest_empty": -2.07}}, "dipole_e_Å": -0.4, "other_bonds_since_the_reactants": "C90–Mo109 formed"}], "vibrations_at_its_top": {"method": "r²SCAN+rVV10, harmonic, with imaginary wavenumbers written as negative", "moving_atoms": "C5H9Mo", "zero_point_energy_less_the_reactants_eV": 0.14, "wavenumbers_per_cm": [3268, 3254, 3239, 3207, 3145, 2012, 1989, 1876, 1741, 1451, 1442, 1404, 1320, 1271, 1203, 1108, 1086, 1080, 1027, 1015, 985, 958, 928, 894, 866, 856, 850, 841, 819, 785, 691, 633, 602, 582, 471, 447, 386, 353, 184, 149, 92, 66, 58, 27, -732]}, "positions_Å": {"the saddle": "Mo109 13.00 0.84 16.53; C110 13.86 2.65 17.56; C111 14.58 1.49 18.08; C112 15.30 0.86 17.04; C113 15.04 1.56 15.84; C114 14.18 2.65 16.15; H115 13.60 3.54 18.14; H116 14.56 1.17 19.10; H117 15.91 -0.03 17.12; H118 15.44 1.32 14.86; H119 13.78 3.34 15.41; H122 12.73 0.26 18.07; H123 12.45 2.13 17.66", "the surface after the step": "C90 11.79 5.35 16.23; O106 11.19 0.86 15.77; Mo109 11.77 2.71 15.96; H120 11.72 2.98 17.61; H121 13.14 3.10 15.07; H122 13.19 2.58 16.78"}, "notes_on_the_results": {"doubts": ["Its saddle is DFT's version of a proposed path's top, and wasn't joined to the reactants and the product, so a higher one may lie on the way."]}}, {"sort": "scission of its H–H bond across the fragment's bond to the face", "equation": "MoH₂(C₅H₅)* + H₂ → MoH₃(C₅H₅)* + H*, with that H on an atom that held the fragment", "reacting_bonds": {"where_the_path's_search_began": "with its hydrogen going to an O atom bonded to one Mo and one Si", "bonds_to_form": ["H123–O106", "Mo109–H122"], "bonds_to_break": ["H122–H123"], "bonds_free_to_break_or_stay": ["Mo109–O106"]}, "outcome": "One saddle was found on the path.", "clusters": "A value “on a cluster” is the slab's in ωB97M-V, plus the named method's less ωB97M-V's on C5H12MoOSi, which is cut from each structure around the reacting atoms, with H on its 3 cut bonds. A gas is its own cluster. Those runs are the DFT code's, all-electron and scalar-relativistic, with the functionals in x2c-TZVPPall with added diffuse functions, and with no counterpoise correction. CCSD(T) is on restricted Hartree–Fock orbitals, with a frozen core and frozen natural orbitals, in x2c-TZVPPall, and MP2 adds the step to x2c-QZVPPall with diffuse functions, without extrapolating. Whatever the cluster leaves out, such as most of a molecule's binding by dispersion, stays the hybrid's. As a test of the cut, the change from r²SCAN+rVV10 to ωB97M-V in the barrier differs by 0.03 eV between cluster and slab, or 2% of that value.", "values": [{"quantity": "barrier, from the bound molecule to the highest saddle", "eV": {"r²SCAN+rVV10": 1.49, "HSE06-D3(BJ)": 1.4, "optB88-vdW": 1.53, "rev-vdW-DF2": 1.49, "ωB97M-V": 1.43}, "agreement": "The slab's 5 methods with dispersion span 0.13 eV, or 9% of r²SCAN+rVV10's value."}, {"quantity": "energy of the highest saddle, from the reactants apart", "eV": {"r²SCAN+rVV10": 1.19, "CCSD(T) on a cluster": 1.25, "HSE06-D3(BJ)": 1.13, "optB88-vdW": 1.29, "rev-vdW-DF2": 1.26, "ωB97M-V": 1.19}, "agreement": "The slab's 5 methods with dispersion agree on the sign, and span 0.16 eV, or 13% of r²SCAN+rVV10's value."}, {"quantity": "reaction energy with all the products on the surface, from the reactants apart", "eV": {"r²SCAN+rVV10": 1.08, "CCSD(T) on a cluster": 1.05, "HSE06-D3(BJ)": 1.02, "optB88-vdW": 1.21, "rev-vdW-DF2": 1.2, "ωB97M-V": 0.98}, "agreement": "The slab's 5 methods with dispersion agree on the sign, and span 0.23 eV, or 21% of r²SCAN+rVV10's value."}], "states": [{"state": "the saddle", "is": "a saddle", "energy_eV": 1.19, "lengths_Å": {"H123–O106": 1.05, "Mo109–H122": 1.84, "H122–H123": 1.29, "Mo109–O106": 2.12}, "angles_deg": {"H122–H123–O106": 137, "Mo109–O106–H123": 75, "H123–H122–Mo109": 82, "O106–Mo109–H122": 66}, "imaginary_wavenumber_per_cm": 658, "bonded_neighbours_Å": {"O106": "H123 1.05, Si71 1.63, Mo109 2.12", "Mo109": "H121 1.66, H120 1.70, H122 1.84, H123 2.11, O106 2.12, C110 2.18, C114 2.20, C111 2.26, C113 2.31, C112 2.34", "H122": "Mo109 1.84", "H123": "O106 1.05, Mo109 2.11"}, "bader_charges_e": {"O106": -1.47, "Mo109": 1.43, "H122": -0.46, "H123": 0.59, "sum over the atoms from the gas": 0.13}, "gap_eV": {"r²SCAN+rVV10": 1.92, "HSE06-D3(BJ)": 3.05}, "dipole_e_Å": -0.11}, {"state": "the path's end", "is": "a minimum", "energy_eV": 1.08, "lengths_Å": {"H123–O106": 0.96, "Mo109–H122": 1.75, "H122–H123": 2.06, "Mo109–O106": 2.16}, "bonded_neighbours_Å": {"O106": "H123 0.96, Si71 1.66, Mo109 2.16", "Mo109": "H121 1.67, H120 1.73, H122 1.75, O106 2.16, C110 2.18, C114 2.20, C111 2.27, C113 2.31, C112 2.35", "H122": "Mo109 1.75", "H123": "O106 0.96"}, "bader_charges_e": {"O106": -1.43, "Mo109": 1.42, "H122": -0.43, "H123": 0.65, "sum over the atoms from the gas": 0.21}, "gap_eV": {"r²SCAN+rVV10": 1.75, "HSE06-D3(BJ)": 2.88}, "dipole_e_Å": -0.23}]}], "rates": {"about": "Rates are by transition-state theory, from each named method's energies on r²SCAN+rVV10's structures, with a value for each temperature. The spread is the range of the methods' logarithms. rev-vdW-DF2 and optB88-vdW are close kin, so their agreement shows little. Gases are ideal, with their translation, rigid rotation, symmetry number and spin. Calculated vibrations are r²SCAN+rVV10's harmonic ones, of the whole molecule and of the surface's light atoms that it engages. A small imaginary one counts as real, and any under 50 cm⁻¹ is raised to that. Estimated vibrations come from a rule of ours, which turns a gas's rigid motions into soft vibrations and is fitted to calculated ones, so their prefactors are only typical ones. On 919 calculated states, most of them outside that fit, it misses the free energy's thermal part by 12% on average (about 13-fold in a rate at 280 °C), and by far more with bulky ligands, so it's shifted to match a like calculated state where there is one. Where H₂ meets a precursor's fragment, the estimate for a top or an added product is instead the median of the like calculated ones, which misses those by 7% on average. Every site is taken to cover 0.2 nm², to match the calculated one, to ignore its neighbours and to trap each molecule that strikes it while it's empty. Desorption follows from that by detailed balance. “At once” marks a constant over kT/h, about 10¹³ s⁻¹, where this theory fails and no spread is given. A reaction's rate is how fast an unreacted site is converted for good, if that were its only reaction. A product can fall back until its by-product leaves, or until a further step uses it up, which is assumed to take a second. Only the time that a site spends unreacted is counted, so a rate can exceed that step's. The rate includes the wait for a molecule, so it can't exceed the collisions, and methods that all reach that limit may still differ on the barrier. Tunnelling, other conformers and a weakly bound molecule's free gliding are left out, so the spread isn't the whole error. These are single steps on an ideal face, and not rates of growth.", "celsius": [150, 250, 350, 450], "gas_pressure_Pa": 10, "log10_collisions_with_a_site_per_second": [5.3, 5.2, 5.2, 5.1], "the_whole_molecule": {"vibrations": "calculated", "entropy_of_adsorption_J_per_mol_K_at_250_C_and_1_bar": -126, "desorption": {"log10_rate_constant_per_second": {"r²SCAN+rVV10": ["at once", "at once", "at once", "at once"], "rev-vdW-DF2": ["at once", "at once", "at once", "at once"], "optB88-vdW": ["at once", "at once", "at once", "at once"], "HSE06-D3(BJ)": ["at once", "at once", "at once", "at once"], "ωB97M-V": ["at once", "at once", "at once", "at once"]}}, "log10_share_of_sites_taken_if_it_did_not_react": {"r²SCAN+rVV10": [-8.0, -8.5, -8.8, -9.0], "rev-vdW-DF2": [-8.8, -9.2, -9.4, -9.6], "optB88-vdW": [-8.7, -9.1, -9.3, -9.5], "HSE06-D3(BJ)": [-8.4, -8.8, -9.1, -9.3], "ωB97M-V": [-8.7, -9.1, -9.3, -9.5], "spread": [0.8, 0.7, 0.6, 0.6]}}, "reactions": [{"equation": "MoH₂(C₅H₅)* + H₂ → MoH₃* + CpH", "vibrations": "calculated", "over_its_transition_state_from_the_bound_molecule": {"log10_prefactor_per_second_at_250_C": 12.6, "arrhenius_activation_energy_eV_at_250_C": {"r²SCAN+rVV10": 0.79, "rev-vdW-DF2": 0.74, "optB88-vdW": 0.8, "HSE06-D3(BJ)": 0.84, "ωB97M-V": 0.99}, "log10_rate_constant_per_second": {"r²SCAN+rVV10": [3.1, 4.9, 6.2, 7.0], "rev-vdW-DF2": [3.8, 5.5, 6.6, 7.4], "optB88-vdW": [3.0, 4.8, 6.1, 7.0], "HSE06-D3(BJ)": [2.6, 4.5, 5.8, 6.8], "ωB97M-V": [0.7, 3.0, 4.5, 5.6], "spread": [3.1, 2.5, 2.1, 1.8]}}, "log10_chance_that_a_colliding_molecule_reacts_before_it_leaves": {"r²SCAN+rVV10": [-31.8, -25.1, -20.5, -17.3], "rev-vdW-DF2": [-35.3, -27.9, -22.9, -19.3], "optB88-vdW": [-35.5, -28.0, -23.0, -19.4], "HSE06-D3(BJ)": [-31.0, -24.5, -20.0, -16.8], "ωB97M-V": [-33.5, -26.4, -21.7, -18.2], "spread": [4.5, 3.5, 3.0, 2.6]}, "log10_rate_per_site_per_second_if_it_were_the_only_reaction": {"r²SCAN+rVV10": [-26.5, -19.8, -15.3, -12.1], "rev-vdW-DF2": [-30.0, -22.7, -17.7, -14.2], "optB88-vdW": [-30.2, -22.8, -17.9, -14.3], "HSE06-D3(BJ)": [-25.8, -19.3, -14.9, -11.7], "ωB97M-V": [-28.2, -21.2, -16.5, -13.1], "spread": [4.4, 3.5, 3.0, 2.6]}}, {"equation": "MoH₂(C₅H₅)* + H₂ → MoH₃(C₅H₅)* + H*, with that H on an atom that held the fragment", "note": "By r²SCAN+rVV10 at 150 °C its product mostly falls back, so its rate rests on the assumed further step, and would be higher if that is quicker.", "vibrations": "calculated and estimated", "over_its_transition_state_from_the_bound_molecule": {"log10_prefactor_per_second_at_250_C": 13.3, "arrhenius_activation_energy_eV_at_250_C": {"r²SCAN+rVV10": 1.45, "rev-vdW-DF2": 1.45, "optB88-vdW": 1.49, "HSE06-D3(BJ)": 1.36, "ωB97M-V": 1.39}, "log10_rate_constant_per_second": {"r²SCAN+rVV10": [-3.9, -0.6, 1.6, 3.2], "rev-vdW-DF2": [-3.9, -0.7, 1.6, 3.2], "optB88-vdW": [-4.4, -1.0, 1.3, 2.9], "HSE06-D3(BJ)": [-2.9, 0.2, 2.3, 3.8], "ωB97M-V": [-3.2, -0.1, 2.1, 3.6], "spread": [1.5, 1.2, 1.0, 0.9]}}, "log10_reverse_rate_constant_per_second": {"r²SCAN+rVV10": ["at once", "at once", "at once", "at once"], "rev-vdW-DF2": ["at once", "at once", "at once", "at once"], "optB88-vdW": ["at once", "at once", "at once", "at once"], "HSE06-D3(BJ)": ["at once", "at once", "at once", "at once"], "ωB97M-V": [12.0, 12.3, 12.4, 12.6]}, "log10_rate_of_first_reaching_its_product_per_site_per_second": {"r²SCAN+rVV10": [-12.3, -9.4, -7.4, -6.0], "rev-vdW-DF2": [-13.6, -10.5, -8.3, -6.8], "optB88-vdW": [-13.7, -10.6, -8.4, -6.8], "HSE06-D3(BJ)": [-11.5, -8.7, -6.9, -5.5], "ωB97M-V": [-11.9, -9.1, -7.2, -5.9], "spread": [2.2, 1.9, 1.5, 1.3]}, "log10_rate_per_site_per_second_if_it_were_the_only_reaction": {"r²SCAN+rVV10": [-25.2, -22.4, -20.5, -19.1], "rev-vdW-DF2": [-26.6, -23.5, -21.5, -20.0], "optB88-vdW": [-26.7, -23.6, -21.5, -20.0], "HSE06-D3(BJ)": [-24.4, -21.8, -20.0, -18.7], "ωB97M-V": [-23.9, -21.4, -19.7, -18.4], "spread": [2.8, 2.2, 1.8, 1.6]}}]}, "notes_on_the_results": {"doubts": ["The fragment is taken as given. By r²SCAN+rVV10 at 250 °C and 10 Pa it forms at 10^-11.2 s⁻¹ for each site."]}, "run_times": ["r²SCAN+rVV10 relaxation, with the learned potential PET-MAD choosing the steps, 13 runs (112 to 123 atoms): 71 to 1,138 s each on 16 vCPUs (AMD EPYC, Intel Xeon).", "r²SCAN+rVV10 single point, with a search for lower electronic states, 21 runs (112 to 123 atoms): 84 to 548 s each on 16 vCPUs (AMD EPYC, Intel Xeon).", "r²SCAN+rVV10 relaxation of a molecule in the DFT code, with the learned potential PET-MAD choosing the steps, 2 runs (2 to 11 atoms): 13 to 75 s each on 8 vCPUs (AMD EPYC, Intel Xeon).", "r²SCAN+rVV10 single point of a molecule in the DFT code, with a search for lower electronic states, 2 runs (2 to 11 atoms): 18 to 121 s each on 8 vCPUs (AMD EPYC, Intel Xeon).", "search for the step's paths with the learned potential PET-MAD and D3(BJ), 2 runs (123 atoms): 2,630 to 5,895 s each on 16 vCPUs (AMD EPYC, Intel Xeon).", "first guesses at the step's saddles with the learned potential PET-MAD and D3(BJ), 2 runs (123 atoms): 332 to 400 s each on 16 vCPUs (AMD EPYC, Intel Xeon).", "searches for saddles and their ends with a learned potential, and not DFT, 6 runs (123 atoms): 12 to 88 s each on one shared H100.", "turning groups about their bonds, with no energies, 2 runs: 2 s each on 4 vCPUs (Intel Xeon).", "checks of the proposed structures with the learned potential PET-MAD and D3(BJ), 2 runs (123 atoms): 304 to 726 s each on 8 vCPUs (Intel Xeon).", "r²SCAN+rVV10 search for saddles and their ends in the DFT code, with the learned potential PET-MAD choosing the steps, 3 runs (123 atoms): 939 to 3,704 s each on 32 vCPUs (AMD EPYC, Intel Xeon).", "anneals by molecular dynamics, and relaxations with a learned potential, and not DFT, 3 runs (112 to 123 atoms): 44 to 62 s each on one shared H100.", "rev-vdW-DF2 single point of a molecule in the DFT code, with a search for lower electronic states, 2 runs (2 to 11 atoms): 10 to 50 s each on 8 vCPUs (AMD EPYC, Intel Xeon).", "optB88-vdW single point of a molecule in the DFT code, with a search for lower electronic states, 2 runs (2 to 11 atoms): 10 to 51 s each on 8 vCPUs (AMD EPYC, Intel Xeon).", "HSE06-D3(BJ) single point of a molecule in the DFT code, with a search for lower electronic states, 2 runs (2 to 11 atoms): 9 to 54 s each on 8 vCPUs (AMD EPYC, Intel Xeon).", "ωB97M-V single point of a molecule in the DFT code, with a search for lower electronic states, 2 runs (2 to 11 atoms): 25 to 89 s each on 8 vCPUs (AMD EPYC, Intel Xeon).", "rev-vdW-DF2 single point, with a search for lower electronic states, 3 runs (112 to 123 atoms): 47 to 163 s each on 16 vCPUs (AMD EPYC, Intel Xeon).", "optB88-vdW single point, with a search for lower electronic states, 3 runs (112 to 123 atoms): 76 to 156 s each on 16 vCPUs (AMD EPYC, Intel Xeon).", "HSE06-D3(BJ) single point, with a search for lower electronic states, 3 runs (112 to 123 atoms): 323 to 645 s each on 16 vCPUs (AMD EPYC, Intel Xeon).", "ωB97M-V single point, with a search for lower electronic states, 3 runs (112 to 123 atoms): 601 to 2,867 s each on 16 vCPUs (AMD EPYC, Intel Xeon).", "rev-vdW-DF2 single points on 3 structures in the DFT code, with a search for lower electronic states, 2 runs (123 atoms): 180 to 296 s each on 16 vCPUs (AMD EPYC).", "optB88-vdW single points on 3 structures in the DFT code, with a search for lower electronic states, 2 runs (123 atoms): 144 to 292 s each on 16 vCPUs (AMD EPYC).", "HSE06-D3(BJ) single points on 3 structures in the DFT code, with a search for lower electronic states, 2 runs (123 atoms): 960 to 1,641 s each on 16 vCPUs (Intel Xeon).", "ωB97M-V single points on 3 structures in the DFT code, with a search for lower electronic states, 2 runs (123 atoms): 2,802 to 9,386 s each on 16 vCPUs (AMD EPYC, Intel Xeon).", "search for the lowest product with the learned potential PET-MAD and D3(BJ) (123 atoms): 520 s on 16 vCPUs (AMD EPYC).", "r²SCAN+rVV10 search near a path's top in the DFT code, with the learned potential PET-MAD choosing the steps, 2 runs (123 atoms): 168 to 198 s each on 16 vCPUs (AMD EPYC).", "r²SCAN+rVV10 force constants by finite differences in the DFT code, 8 runs (112 to 123 atoms): 126 to 1,066 s each on 16 vCPUs (AMD EPYC, Intel Xeon).", "r²SCAN+rVV10 force constants by finite differences in the DFT code, 2 runs (2 to 11 atoms): 25 to 762 s each on 8 vCPUs (AMD EPYC, Intel Xeon).", "single points of a molecule or a capped cluster in HSE06-D3(BJ), ωB97M-V, r²SCAN+rVV10, in a triple-zeta basis, in the DFT code, 5 runs (2 to 20 atoms): 5 to 135 s each on 8 vCPUs (AMD EPYC, Intel Xeon).", "CCSD(T) of a molecule or a capped cluster in a triple-zeta basis, with MP2 in a quadruple-zeta one, in the DFT code, 4 runs (18 to 20 atoms): 247 to 302 s each on 16 vCPUs (AMD EPYC, Intel Xeon).", "CCSD(T) of a molecule or a capped cluster in a triple-zeta basis, with MP2 in a quadruple-zeta one, in the DFT code (2 atoms): 5 s on 8 vCPUs (AMD EPYC)."]}